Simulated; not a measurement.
{"formula": "Cu2CdSnTe2S2", "space_group": "Fmm2", "property": "doping limits", "method": {"name": "r²SCAN+rVV10 supercells of the charged native defects, at one k-point, corrected for their size, and set against HSE06's band edges", "program": "VASP 6.6.1, with our DFT code for the band edges and the permittivity, and pydefect 0.10.1 for the correction", "known_error": "Where two crystals' limits differed by 0.75 eV or more, the one with the lower value had reached the higher measured carrier density in 26 of 26 p-type pairs, mostly against three oxides, and 36 of 47 n-type ones, and in wide gaps the limits can be too hopeful by 0.7 eV or more."}, "notes": ["A limit is the Fermi level at which the first of these native defects costs nothing, and says nothing of whether a dopant dissolves or is shallow.", "The remaining notes are on the crystal's structure and ground state.", "r²SCAN+rVV10 puts Cu's and Ag's filled d levels too high, so such a compound's gap is typically 0.6 to 1.1 eV too narrow, and can close."], "values": {"host_band_gap_eV": 0.56, "p_type_limit_above_valence_band_eV": -0.1, "n_type_limit_below_conduction_band_eV": 0.15, "growth_for_these_limits": "the best for each doping"}, "structure": {"cell": {"a": 8.31, "b": 8.333, "c": 11.581}, "sites": [["Cu", "8b", 0.25, 0.25, 0], ["Cd", "4a", 0, 0, 0.2059], ["Sn", "4a", 0, 0, 0.7189], ["Te", "8c", 0, 0.247, 0.3694], ["S", "8d", 0.2372, 0, 0.5879]], "relaxed_in": "r²SCAN+rVV10", "starting_structure": "a calculated one from the Open Quantum Materials Database"}, "ground_state": {"method": "r²SCAN+rVV10", "program": "our DFT code", "energy_above_hull_meV_per_atom": 58, "magnetic_order": "none"}, "notes_on_the_results": {"notes": ["The limits are from vacancies of Cu, Cd, Sn, Te and S; interstitial Cu, Cd, Sn, Te and S; the antisites S on Cu, S on Cd, S on Sn, Te on Cu, Te on Cd, Te on Sn, Cu on S, Cu on Te, Cd on S, Cd on Te, Cd on Cu, Sn on Cu, Sn on Cd, Cu on Cd, Cu on Sn, Cd on Sn, Sn on S and Sn on Te. Net charges are in brackets, with any spin. With its electrons paired, each is taken at its usual charges, or, if it has none, at growing charges of both signs, up to one that is too great for it, and beyond 4 only as far as its ions' full charges lead. Unpaired electrons are tried where one of those states has a level for them. A listed state needn't be the defect's stable one anywhere in the gap, and at a high charge may include carriers that the host traps beside it. The supercell has 48 atoms, and its images lie 11.0 Å apart. There, at one mean-value k-point, away from Γ, VASP relaxed 104 defect structures with PBEsol, and then, with r²SCAN+rVV10, each defect's best at each charge that it held. A relaxation stops, often at its first step in the second functional, once it is predicted to gain under 4 meV more in the first or 8 meV in the second, and that gain is counted. One that runs out of steps may have up to 50 meV left. The size correction (after Kumagai and Oba) uses a static permittivity of 12.0 to 13.9 by axis, from our DFT code's perturbation theory with r²SCAN. That functional gives this crystal a direct gap of only 0.06 eV, so the permittivity is a rough one, from a coarse k-mesh that avoids the points of high symmetry.", "Aligned by the mean electrostatic potential, HSE06's valence-band top lies 0.43 eV below r²SCAN+rVV10's, and its conduction-band bottom 0.09 eV above r²SCAN+rVV10's, whose gap is 0.04 eV with the supercell's settings. Since its bands meet or nearly do, r²SCAN+rVV10's edges needn't be the same states as HSE06's, so whatever rests on them is rough. Spin–orbit coupling is left out, and may narrow that gap by up to a few tenths of an eV. The chemical potentials are bounded by the crystal's competing phases, calculated in our DFT code with r²SCAN+rVV10 at 0 K. Any lower form of its own formula is ignored. These energies put the crystal 58 meV per atom above its competing phases of other formulas, so it is taken as level with them, which narrows the chemical potentials' range or fixes them. No growth is in equilibrium with so unstable a crystal. Its own atoms' chemical potentials are on average 0.06 eV higher than those that are used, and one element's may be many times that, which could shift a limit either way.", "p-type limit: −0.10 eV, counted from the valence-band top into the gap, and so inside the band. Only with the Fermi level there would Cd on Cu (+) cost nothing. By HSE06's edges that is too near the edge to tell whether p-type doping is hindered. This is with chemical potentials, counted from the elements at 0 K, of −0.22 eV for Cu, −1.03 eV for Cd, −0.57 eV for Sn, 0.00 eV for Te and −0.57 eV for S, in equilibrium with elemental Te, solid CdTe from the Materials Project, solid SnTe from the Materials Project, solid Cu₃SnS₄ from Alexandria and solid Cu₅Sn₂Te₇ from the Materials Project.", "In that growth, with the Fermi level at the valence-band top, the formation energies, in the order in which the donors would pin it, are 0.10 eV for Cd on Cu (+), 0.56 eV for Sn on Cd (2+), 1.29 eV for Sn on Cu (3+), 1.43 eV for interstitial Cd (2+), 0.77 eV for interstitial Cu (+), 0.82 eV for Sn on Cu (+), 2.80 eV for Te on Cu (3+), 1.98 eV for Te on Cd (2+), 2.05 eV for interstitial Sn (2+), 2.48 eV for Te on Cu (2+, spin 1/2), 2.59 eV for Cd on S (2+), 2.85 eV for Cd on Te (2+), 1.70 eV for Cu on S (+), 1.93 eV for Cu on Te (+), 2.18 eV for interstitial Cd (+, spin 1/2), 2.35 eV for Cd on S (+, spin 1/2) and 2.41 eV for Te on Cu (+). Where a defect costs more at a greater charge, by these energies it never takes that charge with the Fermi level in the gap. For interstitial Sn (+) there is only a rough estimate from PBEsol, by which it would pin the Fermi level later. Cd on Cu (+) has 2 S at 2.59 Å and 2 Te at 2.75 Å, where Cu had 2 S at 2.32 Å and 2 Te at 2.57 Å.", "n-type limit: 0.15 eV, counted from the conduction-band bottom into the gap. With the Fermi level there, Cu on Cd (−) and the Cu vacancy (−) cost nothing. By HSE06's edges that is too near the edge to tell whether n-type doping is hindered. This is in the same growth.", "In that growth, with the Fermi level at the conduction-band bottom, the formation energies, in the order in which the acceptors would pin it, are −0.15 eV for Cu on Cd (−), −0.15 eV for the Cu vacancy (−), 0.26 eV for the Cd vacancy (2−), 0.52 eV for Cd on Sn (2−), 0.62 eV for Cu on Sn (2−, spin 1/2), 1.31 eV for Cu on Sn (3−), 1.96 eV for the Sn vacancy (3−, spin 1/2), 1.51 eV for the Te vacancy (2−), 3.19 eV for the Sn vacancy (4−), 2.61 eV for Cu on S (3−), 1.86 eV for the S vacancy (2−), 2.07 eV for Sn on S (2−), 3.33 eV for Cd on S (3−, spin 1/2), 2.30 eV for the Sn vacancy (2−), 2.50 eV for Sn on Te (2−), 3.76 eV for Cu on Te (3−), 2.56 eV for Cd on S (2−), 2.63 eV for Cu on S (2−, spin 1/2), 2.82 eV for Cd on Te (2−), 3.12 eV for interstitial Te (2−), 3.58 eV for interstitial S (2−), 2.33 eV for Sn on S (−, spin 1/2), 2.50 eV for Cu on Te (−), 2.58 eV for interstitial Te (−, spin 1/2), 2.75 eV for Sn on Te (−, spin 1/2) and 2.84 eV for Cu on S (−). Where a defect costs more at a greater charge, by these energies it never takes that charge with the Fermi level in the gap. For a lower form of interstitial S (2−), interstitial Te (3−), Cu on Te (4−), Cd on S (4−) and Cd on Te (4−) there is only a rough estimate from PBEsol, by which each would pin the Fermi level later. Cu on Cd (−) has 2 S at 2.32 Å and 2 Te at 2.63 Å, where Cd had 2 S at 2.58 Å and 2 Te at 2.80 Å.", "The S vacancy (2+), the S vacancy (+), the Te vacancy (2+), the Te vacancy (+), interstitial Sn (4+), interstitial Sn (3+), S on Cu (3+), S on Cu (+), S on Cu (2+), S on Cd (4+), S on Cd (2+), S on Cd (3+), S on Cd (+), S on Sn (2+), S on Sn (+), Te on Cd (4+), Te on Cd (+), Te on Cd (3+), Te on Sn (2+), Te on Sn (+), Cu on S (3+), Cu on S (2+), Cu on Te (3+), Cu on Te (2+), Cd on S (4+), Cd on S (3+), Cd on Te (4+), Cd on Te (+), Cd on Te (3+), Sn on Cu (2+) and Sn on Cd (+) are left out, since each doesn't hold that charge here, and takes electrons from the valence band or from distant atoms. Whether a defect holds a charge was tested only in PBEsol or r²SCAN, so a state that is left out might be held with the Fermi level between r²SCAN's band edge and HSE06's. The p-type limit lies beyond r²SCAN's own band edge, so such a state could pin the Fermi level sooner. A hole or an electron in a wide orbital that is made of a band's own states is taken to move with that band's edge from r²SCAN to HSE06. The formation energies above include that change, which is 0.43 eV for interstitial Cd (+, spin 1/2), 0.87 eV for Te on Cu (3+), 0.87 eV for Te on Cu (+), 0.87 eV for Te on Cu (2+, spin 1/2), 0.87 eV for Te on Cd (2+), 0.87 eV for Cd on S (2+), 0.43 eV for Cd on S (+, spin 1/2), 0.87 eV for Cd on Te (2+), 0.18 eV for the Sn vacancy (4−), 0.87 eV for the Sn vacancy (2−), 0.09 eV for interstitial Te (−, spin 1/2), 0.87 eV for Cu on S (−), 0.43 eV for Cu on S (2−, spin 1/2), 0.87 eV for Cu on Te (3−), 0.43 eV for Sn on S (−, spin 1/2) and 0.43 eV for Sn on Te (−, spin 1/2)."]}, "run_times": {"this_property": ["Our DFT code, r²SCAN single point, 2 runs (8 atoms): 5 s (4×4×4 k-mesh) and 51 s (432 k-points) on 4 vCPUs.", "Our DFT code, r²SCAN single point with band energies, 4 runs (8 atoms): from 8 s (5×5×5 k-mesh, bands at 4 k-points) to 50 s (245 k-points, bands at 183 k-points) on 4 vCPUs, summing to 96 s.", "Our DFT code, HSE06 single point with band energies, 2 runs (8 atoms, 75 k-points): 56 s (bands at 4 k-points) and 86 s (bands at 2 k-points) on 16 vCPUs.", "Our DFT code, HSE06 single point (8 atoms, 75 k-points): 65 s on 16 vCPUs (Intel Xeon).", "Our DFT code, r²SCAN DFPT permittivity and Born charges with their ground state (8 atoms, 45 k-points): 9.7 min on 4 vCPUs (Intel Xeon Platinum 8488C).", "Our DFT code, r²SCAN DFPT Γ-point phonons with their ground state (8 atoms, 45 k-points): 7.8 min on 16 vCPUs (AMD EPYC).", "pydefect, finite-size charge corrections, 150 runs: 2 to 3 s each on 4 vCPUs, summing to 6.2 min.", "Its runs, timed or not, include those on the perfect crystal, and any on an element, but not those behind its hull of competing phases."]}}